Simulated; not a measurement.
{"series": "H that takes the H off one passivated site (at H112, a dangling bond on In, backed by two As and one O) in a stack of Al₂O₃ on In-terminated InAs(001), by that H", "what_changes": "that H", "about": "These values are gathered from the members' own records, and the series may have further members that aren't given here. A pair of members is compared in the methods that have both. The methods disagree on it if two put it in opposite orders, each by more than any stated margin, and it's otherwise too close to tell if one is within that margin. Signs are counted likewise. A percentage is null where the mean size is within the margin. Agreement between methods doesn't show that they're right.", "quantities": [{"quantity": "the barrier from the start, in eV", "methods_and_checks": ["Plane-wave PAW DFT, with waves that fade out about a cutoff of 510 eV and end at 561, the one k-point (¼, ¼, ¼) and 0.01 eV of Gaussian smearing. A learned potential proposed each route, and r²SCAN and HSE06 each relaxed its ends and its elastic band, unless a member's note says otherwise. The other hybrids are single points on HSE06's path, and the other functionals on r²SCAN's. Each member has its own lowest route, so the partner atoms can differ, as well as what the series changes. A route has a start and an end. Each is this route's own local minimum, with the reactants or the products side by side, and their lowest form can lie well under it. A site alone was relaxed once from the clean stack's structure, with no search for lower forms. Against 10 measured activation energies of H₂'s reaction with dangling bonds and of the H's loss, with zero-point terms, HSE06 was 0.35 eV off on average (16% of their size). That missed our marks, but beat predicting no change between like cases. The others' mean misses were: HISS 0.36 eV (17%), r²SCAN 0.39 eV (18%). At the Si and Ge of a channel, its barriers counted from H₂ in the gas were on average 0.33 eV too low (21%), and its energies to free an H atom 0.48 eV too high (18%). Some of the measured barriers count from H₂ dissolved in the oxide, which could move that first error by 0.1 eV (6%) either way. Those are all in Si, SiGe, SiC or SiO₂, and no other material's, passivant's or step's energy was checked. For Al₂O₃ on In-terminated InAs(001), the HSE06 barrier for holes from InAs into amorphous Al₂O₃, as a mean over its interfaces, is 0.59 eV (22%) under the median of 2 laboratories' measurements. For Al₂O₃ on In-terminated InAs(001), the HSE06 barrier for electrons from the valence edge of InAs into amorphous Al₂O₃, as a mean over its interfaces, is 0.10 eV (3%) under the median of 2 laboratories' measurements. "], "members": [{"member": "H in a bond of the channel, with the charge +1", "note": "The step is In–H + H in a bond of the channel → bare In + H₂, in a cell of charge +1.", "HSE06": 0.68, "HISS": 0.84, "r²SCAN": 0.62}, {"member": "a proton on an anion", "note": "The step is In–H + H on an anion → bare In + H₂, in a cell of charge +1.", "HSE06": 0.74, "HISS": 0.85, "r²SCAN": 0.59}], "agreement": {"margin": 0.05, "all methods": {"on_each_member's_sign": {"agree": 2, "disagree": 0}, "on_each_pair's_order": {"agree": 0, "disagree": 0, "too_close_to_tell": 1}}, "HISS against HSE06": {"on_each_member's_sign": {"agree": 2, "disagree": 0}, "on_each_pair's_order": {"agree": 0, "disagree": 0, "too_close_to_tell": 1}, "mean_difference": 0.135, "mean_absolute_difference_as_percent_of_the_mean_size": 19.0, "mean_absolute_difference_in_changes_between_members_as_percent_of_their_mean_size": 83.3}, "r²SCAN against HSE06": {"on_each_member's_sign": {"agree": 2, "disagree": 0}, "on_each_pair's_order": {"agree": 0, "disagree": 0, "too_close_to_tell": 1}, "mean_difference": -0.105, "mean_absolute_difference_as_percent_of_the_mean_size": 14.8, "mean_absolute_difference_in_changes_between_members_as_percent_of_their_mean_size": 150.0}}}, {"quantity": "the reverse barrier, in eV", "methods_and_checks": ["Plane-wave PAW DFT, with waves that fade out about a cutoff of 510 eV and end at 561, the one k-point (¼, ¼, ¼) and 0.01 eV of Gaussian smearing. A learned potential proposed each route, and r²SCAN and HSE06 each relaxed its ends and its elastic band, unless a member's note says otherwise. The other hybrids are single points on HSE06's path, and the other functionals on r²SCAN's. Each member has its own lowest route, so the partner atoms can differ, as well as what the series changes. A route has a start and an end. Each is this route's own local minimum, with the reactants or the products side by side, and their lowest form can lie well under it. A site alone was relaxed once from the clean stack's structure, with no search for lower forms. Against 10 measured activation energies of H₂'s reaction with dangling bonds and of the H's loss, with zero-point terms, HSE06 was 0.35 eV off on average (16% of their size). That missed our marks, but beat predicting no change between like cases. The others' mean misses were: HISS 0.36 eV (17%), r²SCAN 0.39 eV (18%). At the Si and Ge of a channel, its barriers counted from H₂ in the gas were on average 0.33 eV too low (21%), and its energies to free an H atom 0.48 eV too high (18%). Some of the measured barriers count from H₂ dissolved in the oxide, which could move that first error by 0.1 eV (6%) either way. Those are all in Si, SiGe, SiC or SiO₂, and no other material's, passivant's or step's energy was checked. For Al₂O₃ on In-terminated InAs(001), the HSE06 barrier for holes from InAs into amorphous Al₂O₃, as a mean over its interfaces, is 0.59 eV (22%) under the median of 2 laboratories' measurements. For Al₂O₃ on In-terminated InAs(001), the HSE06 barrier for electrons from the valence edge of InAs into amorphous Al₂O₃, as a mean over its interfaces, is 0.10 eV (3%) under the median of 2 laboratories' measurements. "], "members": [{"member": "H in a bond of the channel, with the charge +1", "note": "The step is In–H + H in a bond of the channel → bare In + H₂, in a cell of charge +1.", "HSE06": 1.49, "HISS": 1.61, "r²SCAN": 1.44}, {"member": "a proton on an anion", "note": "The step is In–H + H on an anion → bare In + H₂, in a cell of charge +1.", "HSE06": 0.09, "HISS": 0.11, "r²SCAN": 0.08}], "agreement": {"margin": 0.05, "all methods": {"on_each_member's_sign": {"agree": 2, "disagree": 0}, "on_each_pair's_order": {"agree": 1, "disagree": 0}}, "HISS against HSE06": {"on_each_member's_sign": {"agree": 2, "disagree": 0}, "on_each_pair's_order": {"agree": 1, "disagree": 0}, "mean_difference": 0.07, "mean_absolute_difference_as_percent_of_the_mean_size": 8.9, "mean_absolute_difference_in_changes_between_members_as_percent_of_their_mean_size": 7.1}, "r²SCAN against HSE06": {"on_each_member's_sign": {"agree": 2, "disagree": 0}, "on_each_pair's_order": {"agree": 1, "disagree": 0}, "mean_difference": -0.03, "mean_absolute_difference_as_percent_of_the_mean_size": 3.8, "mean_absolute_difference_in_changes_between_members_as_percent_of_their_mean_size": 2.9}}}, {"quantity": "the reaction energy, in eV", "methods_and_checks": ["Plane-wave PAW DFT, with waves that fade out about a cutoff of 510 eV and end at 561, the one k-point (¼, ¼, ¼) and 0.01 eV of Gaussian smearing. A learned potential proposed each route, and r²SCAN and HSE06 each relaxed its ends and its elastic band, unless a member's note says otherwise. The other hybrids are single points on HSE06's path, and the other functionals on r²SCAN's. Each member has its own lowest route, so the partner atoms can differ, as well as what the series changes. A route has a start and an end. Each is this route's own local minimum, with the reactants or the products side by side, and their lowest form can lie well under it. A site alone was relaxed once from the clean stack's structure, with no search for lower forms. Against 10 measured activation energies of H₂'s reaction with dangling bonds and of the H's loss, with zero-point terms, HSE06 was 0.35 eV off on average (16% of their size). That missed our marks, but beat predicting no change between like cases. The others' mean misses were: HISS 0.36 eV (17%), r²SCAN 0.39 eV (18%). At the Si and Ge of a channel, its barriers counted from H₂ in the gas were on average 0.33 eV too low (21%), and its energies to free an H atom 0.48 eV too high (18%). Some of the measured barriers count from H₂ dissolved in the oxide, which could move that first error by 0.1 eV (6%) either way. Those are all in Si, SiGe, SiC or SiO₂, and no other material's, passivant's or step's energy was checked. For Al₂O₃ on In-terminated InAs(001), the HSE06 barrier for holes from InAs into amorphous Al₂O₃, as a mean over its interfaces, is 0.59 eV (22%) under the median of 2 laboratories' measurements. For Al₂O₃ on In-terminated InAs(001), the HSE06 barrier for electrons from the valence edge of InAs into amorphous Al₂O₃, as a mean over its interfaces, is 0.10 eV (3%) under the median of 2 laboratories' measurements. "], "members": [{"member": "H in a bond of the channel, with the charge +1", "note": "The step is In–H + H in a bond of the channel → bare In + H₂, in a cell of charge +1.", "HSE06": -0.81, "HISS": -0.76, "r²SCAN": -0.82}, {"member": "a proton on an anion", "note": "The step is In–H + H on an anion → bare In + H₂, in a cell of charge +1.", "HSE06": 0.65, "HISS": 0.74, "r²SCAN": 0.51}], "agreement": {"margin": 0.05, "all methods": {"on_each_member's_sign": {"agree": 2, "disagree": 0}, "on_each_pair's_order": {"agree": 1, "disagree": 0}}, "HISS against HSE06": {"on_each_member's_sign": {"agree": 2, "disagree": 0}, "on_each_pair's_order": {"agree": 1, "disagree": 0}, "mean_difference": 0.07, "mean_absolute_difference_as_percent_of_the_mean_size": 9.6, "mean_absolute_difference_in_changes_between_members_as_percent_of_their_mean_size": 2.7}, "r²SCAN against HSE06": {"on_each_member's_sign": {"agree": 2, "disagree": 0}, "on_each_pair's_order": {"agree": 1, "disagree": 0}, "mean_difference": -0.075, "mean_absolute_difference_as_percent_of_the_mean_size": 10.3, "mean_absolute_difference_in_changes_between_members_as_percent_of_their_mean_size": 8.9}}}]}